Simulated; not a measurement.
{"material": "amorphous SiO₂/largely crystalline HfO₂ with an oxide layer of 75% Gd and 25% Sr", "family": "dipole layers between amorphous silica and largely crystalline hafnia", "design": {"dopant": "Sr", "codopant": "Gd", "share": 75}, "added_cations_1e14_per_cm2": {"Gd": 5.44, "Sr": 1.81}, "method": "Learned potentials made this structure. NEP89 quenched the two films, and PET-MAD relaxed them, and then, with every mass set to 25 u, melted the middle of the stack at 5000 K, held it at 3200 K for 4.5 ps, cooled it to 1400 K in 9 ps and then to 100 K, and relaxed it. r²SCAN in VASP at 420 eV (PAW, Γ point, dipole correction) then relaxed it for up to 12 steps, towards 0.12 eV/Å. Atoms tagged 0 stayed where the potentials put them, and those tagged 2 moved as one body. A threshold shift is the vacuum step of a blank, which is the same stack with a layer of HfO₂, less this stack's. The learned potential is poor for open 4f shells, so it melted Y in place of Gd, and only the DFT relaxation tells the two apart. There Gd is trivalent, with its 4f electrons held in the core, so their levels are left out of the gap. Our DFT code has no PAW file of Eu, Gd or Yb with 4f in the core, so VASP calculated these cells. The undoped ones are our DFT code's.", "check_against_measurements": "This method missed its check: for six elements, differences between mean shifts were 0.32 V off, where 0.25 was allowed and predicting no change gives 0.44. That supports a large change's direction, and not its size. The other quantities are unchecked. Measured with Gd alone, in other stacks: about −0.35 V from a cap of unknown dose, though +0.11 V without the gate's silicon overlayer (Caraveo-Frescas et al., Applied Physics Letters, 2012). Measured with Sr alone, in other stacks: the most negative of five caps of unknown dose (Kirsch et al., Applied Physics Letters, 2008), whose shifts were 0.25 to 0.6 V in size (Sivasubramani et al., VLSI Symposium 2007).", "limits": "There is no silicon channel, gate metal or fixed charge, and the layer was put at the interface by hand. The potentials have no explicit long-range electrostatics. PET-MAD's energies favour large dipoles more than r²SCAN's do, so it probably exaggerates differences between layers. The slab's free faces can set its gap. The melt's height is fixed by an assumed volume for each oxide, which the added thickness mostly repeats.", "note": "This is one small glass. Its step scatters from glass to glass by 0.6 to 1.2 V, depending on the layer, so only the mean of many is a prediction. A state's shares are of its weight inside VASP's PAW spheres, and another division would give other shares.", "zero_of_the_shifts": "The blank only adds HfO₂ to HfO₂, which should shift nothing, yet its vacuum step lies 0.26 ± 0.05 V from that of the stack with no layer, for an unknown cause. So the zero of these shifts is unsure by about that much, and those from the blank were mostly more negative than the measured ones.", "threshold_shift_of_all_cells_V": {"mean": -0.618, "standard_error": 0.074, "cells": 128, "mean_from_the_stack_with_no_layer": -0.353}, "r2SCAN": {"vacuum_step_hafnia_less_silica_eV": -0.109, "slab_gap_eV": 3.697, "highest_filled_state_shares": {"O": 0.91, "Si": 0.0, "Hf": 0.08, "Gd": 0.02, "Sr": 0.0}, "lowest_empty_state_shares": {"O": 0.2, "Si": 0.0, "Hf": 0.76, "Gd": 0.04, "Sr": 0.0}, "threshold_shift_V": -1.181, "largest_force_left_eV_per_angstrom": 0.076, "dopants": {"Gd": {"effective_coordination_number": 5.39, "oxygen_bond_angstrom": 2.299, "share_of_its_oxygens_on_Si": 0.19, "share_of_its_oxygens_on_Hf": 0.85}, "Sr": {"effective_coordination_number": 5.46, "oxygen_bond_angstrom": 2.53, "share_of_its_oxygens_on_Si": 0.75, "share_of_its_oxygens_on_Hf": 0.42}}, "Si_O_Si_bridges": 43, "oxygens_on_one_Si": 10, "O_O_bonds": 0}, "structure_from_the_learned_potentials": {"cell_angstrom": [10.5, 10.5, 29.0], "elements": "O Si O Si O O O Si Si Si Si O O O O O O O Si O O O O O O O O Si Si O O O Si Si Si Si O O O O O Si O Si Si O O Si O O O Si Si Si O O Si O O O O O O O O O O Si Si O O Si O O O Hf Hf O O O O Hf Hf O O Hf O O O Hf Hf O Hf O O O O O O Hf Hf Hf O Hf Hf O O O O O O O O O Hf Hf Hf O O O O Hf Hf O O O Hf O O Hf O Hf Hf O Hf O O O O Hf O O O O O O Gd O Gd O O Gd Gd O Gd O O O O Sr O Sr Gd", "tags": "0001110010001000011100110010001011000011000011100001111111001111101111101221112211222212211111211122221112111111111222212222221111212121221222221111111111111111111", "positions_angstrom": [[5.39, 8.342, 5.727], [2.246, 3.444, 5.811], [2.34, 6.485, 7.795], [3.567, 9.168, 10.43], [9.257, 7.675, 11.518], [6.777, 6.77, 11.895], [1.194, 2.421, 5.094], [0.856, 8.887, 6.31], [7.731, 7.937, 11.294], [4.861, 2.137, 6.426], [2.404, 6.354, 6.166], [0.125, 1.775, 7.419], [10.067, 0.516, 10.237], [1.341, 10.381, 5.872], [5.27, 7.155, 8.043], [6.27, 3.005, 6.438], [5.158, 4.375, 8.286], [4.946, 5.197, 10.925], [3.537, 1.669, 9.337], [6.102, 4.828, 13.507], [3.773, 2.955, 5.519], [7.704, 4.504, 8.321], [7.312, 9.299, 12.187], [1.158, 7.346, 16.554], [3.962, 6.274, 5.797], [1.108, 8.76, 7.907], [2.353, 8.117, 10.056], [6.443, 4.4, 7.29], [5.823, 9.786, 6.341], [7.312, 9.922, 5.752], [7.311, 0.369, 10.176], [1.628, 7.661, 5.571], [3.169, 6.182, 14.024], [8.052, 3.666, 9.633], [0.986, 2.712, 8.399], [5.941, 8.342, 8.898], [6.418, 5.698, 6.298], [5.719, 9.681, 7.97], [3.55, 0.086, 9.656], [3.278, 9.353, 11.996], [4.353, 1.982, 7.977], [0.433, 1.247, 5.915], [5.031, 0.62, 5.867], [8.786, 10.09, 6.305], [3.804, 0.251, 12.724], [4.964, 8.48, 10.184], [4.275, 6.592, 12.911], [1.553, 7.498, 8.809], [9.752, 8.802, 6.042], [9.444, 0.815, 5.453], [1.853, 4.984, 5.476], [0.834, 4.645, 12.854], [10.422, 5.198, 10.059], [5.562, 5.818, 12.32], [5.309, 0.576, 12.105], [2.308, 4.887, 13.456], [6.91, 0.338, 11.772], [4.149, 2.811, 10.288], [0.121, 3.906, 9.046], [8.699, 10.322, 7.92], [7.351, 8.073, 9.645], [6.657, 3.395, 10.393], [8.934, 4.701, 10.57], [0.273, 6.597, 9.299], [1.88, 1.928, 9.506], [2.088, 3.343, 7.41], [0.885, 5.345, 11.355], [8.709, 0.659, 9.355], [5.205, 3.985, 9.916], [8.626, 2.268, 9.126], [7.866, 1.325, 12.623], [5.295, 6.881, 6.441], [1.431, 0.428, 20.166], [7.597, 0.422, 23.902], [7.269, 9.172, 22.089], [6.339, 3.413, 18.334], [2.89, 2.164, 20.106], [5.767, 5.453, 17.797], [10.038, 0.427, 23.851], [4.74, 9.179, 21.893], [8.3, 3.459, 18.48], [1.347, 6.912, 18.479], [0.906, 3.922, 22.378], [2.346, 3.921, 23.904], [4.787, 7.427, 23.851], [8.743, 5.672, 23.478], [5.901, 4.23, 20.133], [7.597, 3.922, 23.906], [2.019, 2.172, 22.09], [0.61, 10.295, 18.339], [6.835, 8.914, 16.04], [6.891, 0.181, 15.131], [0.763, 1.294, 11.722], [6.663, 0.064, 20.241], [2.347, 0.421, 23.904], [10.23, 5.767, 18.375], [0.367, 3.109, 12.519], [3.866, 3.096, 18.747], [7.269, 2.174, 22.091], [3.491, 5.672, 23.479], [3.492, 9.171, 23.478], [6.156, 3.924, 22.379], [0.111, 1.736, 17.954], [10.266, 3.763, 18.594], [2.972, 9.121, 20.169], [2.019, 9.172, 22.089], [3.055, 5.882, 18.601], [6.552, 7.253, 20.295], [8.719, 8.491, 15.35], [4.745, 9.77, 16.726], [3.85, 5.614, 15.38], [1.22, 3.476, 20.036], [0.279, 10.376, 12.909], [4.456, 8.202, 19.314], [6.069, 5.403, 15.57], [0.906, 0.422, 22.378], [8.743, 2.173, 23.479], [10.038, 3.928, 23.848], [9.992, 2.18, 21.894], [1.5, 7.659, 20.339], [7.598, 7.422, 23.903], [0.907, 7.423, 22.376], [8.742, 9.172, 23.478], [2.347, 7.421, 23.902], [9.991, 9.182, 21.892], [9.99, 5.681, 21.893], [5.507, 10.196, 18.672], [2.869, 2.258, 15.924], [3.863, 0.425, 19.689], [5.063, 6.113, 19.546], [2.019, 5.671, 22.089], [0.873, 1.985, 16.057], [6.156, 7.422, 22.378], [1.098, 10.45, 16.315], [6.156, 0.422, 22.377], [9.851, 8.94, 18.717], [7.269, 5.672, 22.092], [10.038, 7.428, 23.849], [5.948, 1.459, 17.862], [3.492, 2.172, 23.48], [4.742, 2.178, 21.895], [4.787, 3.926, 23.851], [4.788, 0.424, 23.85], [4.74, 5.681, 21.894], [3.772, 0.023, 14.3], [2.202, 9.031, 18.255], [9.768, 6.517, 15.737], [2.294, 7.521, 14.206], [8.922, 0.034, 14.161], [5.532, 3.482, 16.275], [7.062, 9.014, 18.008], [8.085, 8.825, 19.962], [3.214, 4.211, 16.971], [8.022, 5.217, 15.636], [2.724, 8.969, 15.9], [10.264, 5.391, 13.806], [5.899, 7.361, 15.391], [0.899, 3.914, 16.866], [9.794, 1.902, 14.884], [8.395, 3.638, 13.631], [2.701, 1.304, 12.161], [0.89, 8.045, 12.247], [5.003, 1.314, 15.774]]}, "structure_after_r2SCAN": {"cell_angstrom": [10.5, 10.5, 29.0], "elements": "O Si O Si O O O Si Si Si Si O O O O O O O Si O O O O O O O O Si Si O O O Si Si Si Si O O O O O Si O Si Si O O Si O O O Si Si Si O O Si O O O O O O O O O O Si Si O O Si O O O Hf Hf O O O O Hf Hf O O Hf O O O Hf Hf O Hf O O O O O O Hf Hf Hf O Hf Hf O O O O O O O O O Hf Hf Hf O O O O Hf Hf O O O Hf O O Hf O Hf Hf O Hf O O O O Hf O O O O O O Gd O Gd O O Gd Gd O Gd O O O O Sr O Sr Gd", "tags": "0001110010001000011100110010001011000011000011100001111111001111101111101221112211222212211111211122221112111111111222212222221111212121221222221111111111111111111", "positions_angstrom": [[5.39, 8.342, 5.727], [2.246, 3.444, 5.811], [2.34, 6.485, 7.795], [3.56, 9.154, 10.416], [9.213, 7.569, 11.525], [6.712, 6.725, 11.91], [1.194, 2.421, 5.094], [0.856, 8.887, 6.31], [7.691, 7.862, 11.298], [4.861, 2.137, 6.426], [2.404, 6.354, 6.166], [0.125, 1.775, 7.419], [10.041, 0.473, 10.237], [1.341, 10.381, 5.872], [5.27, 7.155, 8.043], [6.27, 3.005, 6.438], [5.158, 4.375, 8.286], [4.905, 5.187, 10.906], [3.523, 1.65, 9.332], [6.01, 4.742, 13.496], [3.773, 2.955, 5.519], [7.704, 4.504, 8.321], [7.284, 9.239, 12.161], [1.081, 7.123, 16.515], [3.962, 6.274, 5.797], [1.108, 8.76, 7.907], [2.369, 8.091, 10.038], [6.443, 4.4, 7.29], [5.823, 9.786, 6.341], [7.312, 9.922, 5.752], [7.277, 0.332, 10.16], [1.628, 7.661, 5.571], [3.082, 6.072, 14.01], [8.033, 3.648, 9.632], [0.986, 2.712, 8.399], [5.941, 8.342, 8.898], [6.418, 5.698, 6.298], [5.719, 9.681, 7.97], [3.526, 0.06, 9.621], [3.226, 9.312, 11.969], [4.353, 1.982, 7.977], [0.433, 1.247, 5.915], [5.031, 0.62, 5.867], [8.786, 10.09, 6.305], [3.75, 0.198, 12.707], [4.967, 8.488, 10.182], [4.192, 6.517, 12.909], [1.553, 7.498, 8.809], [9.752, 8.802, 6.042], [9.444, 0.815, 5.453], [1.853, 4.984, 5.476], [0.748, 4.555, 12.864], [10.398, 5.191, 10.069], [5.498, 5.764, 12.331], [5.254, 0.503, 12.072], [2.235, 4.764, 13.45], [6.858, 0.276, 11.754], [4.133, 2.791, 10.283], [0.121, 3.906, 9.046], [8.699, 10.322, 7.92], [7.34, 8.027, 9.646], [6.633, 3.378, 10.379], [8.912, 4.68, 10.56], [0.283, 6.592, 9.316], [1.869, 1.908, 9.494], [2.088, 3.343, 7.41], [0.831, 5.305, 11.385], [8.686, 0.636, 9.363], [5.181, 3.972, 9.914], [8.609, 2.248, 9.134], [7.797, 1.248, 12.625], [5.295, 6.881, 6.441], [1.192, 0.222, 20.133], [7.333, 0.226, 23.861], [7.004, 8.976, 22.047], [6.148, 3.25, 18.328], [2.666, 1.966, 20.096], [5.566, 5.286, 17.793], [9.773, 0.23, 23.81], [4.476, 8.982, 21.851], [8.1, 3.31, 18.453], [1.157, 6.746, 18.455], [0.642, 3.725, 22.336], [2.082, 3.724, 23.862], [4.523, 7.23, 23.809], [8.478, 5.476, 23.436], [5.663, 4.036, 20.105], [7.332, 3.725, 23.865], [1.755, 1.975, 22.048], [0.389, 10.11, 18.299], [6.676, 8.781, 16.038], [6.774, 0.037, 15.118], [0.723, 1.226, 11.734], [6.422, -0.128, 20.229], [2.083, 0.224, 23.862], [10.056, 5.59, 18.264], [0.295, 3.024, 12.486], [3.608, 2.908, 18.736], [7.005, 1.977, 22.049], [3.227, 5.475, 23.437], [3.228, 8.974, 23.436], [5.892, 3.727, 22.337], [-0.086, 1.566, 17.929], [10.068, 3.577, 18.55], [2.739, 8.943, 20.158], [1.755, 8.976, 22.048], [2.843, 5.702, 18.602], [6.298, 7.06, 20.269], [8.562, 8.35, 15.389], [4.611, 9.607, 16.705], [3.753, 5.511, 15.368], [0.974, 3.291, 20.008], [0.254, 10.297, 12.89], [4.207, 8.011, 19.295], [5.934, 5.247, 15.596], [0.641, 0.226, 22.337], [8.478, 1.976, 23.438], [9.773, 3.731, 23.806], [9.727, 1.983, 21.852], [1.276, 7.466, 20.312], [7.333, 7.225, 23.862], [0.642, 7.226, 22.334], [8.478, 8.975, 23.437], [2.082, 7.224, 23.86], [9.726, 8.985, 21.85], [9.726, 5.484, 21.851], [5.289, 10.023, 18.664], [2.682, 2.075, 15.892], [3.625, 0.234, 19.646], [4.82, 5.923, 19.53], [1.755, 5.474, 22.048], [0.711, 1.813, 16.05], [5.892, 7.226, 22.336], [0.873, 10.266, 16.282], [5.892, 0.225, 22.336], [9.665, 8.711, 18.612], [7.005, 5.475, 22.05], [9.774, 7.231, 23.807], [5.755, 1.3, 17.895], [3.228, 1.975, 23.438], [4.477, 1.981, 21.854], [4.522, 3.73, 23.809], [4.523, 0.227, 23.808], [4.476, 5.484, 21.852], [3.681, -0.079, 14.266], [1.978, 8.86, 18.237], [9.607, 6.348, 15.791], [2.185, 7.399, 14.169], [8.83, -0.138, 14.166], [5.366, 3.34, 16.274], [6.864, 8.867, 17.998], [7.886, 8.616, 19.948], [3.017, 4.064, 16.934], [7.869, 4.988, 15.653], [2.57, 8.82, 15.909], [10.166, 5.257, 13.824], [5.816, 7.194, 15.388], [0.701, 3.722, 16.83], [9.672, 1.771, 14.846], [8.295, 3.512, 13.649], [2.66, 1.261, 12.131], [0.87, 7.982, 12.218], [4.877, 1.186, 15.759]]}, "run_times": ["melt and quench of 2 cells with the learned potential PET-MAD, 64 runs (163 atoms): 2,127 to 6,183 s each on 4 vCPUs (AMD EPYC, Intel Xeon).", "r²SCAN relaxation in VASP, 128 runs (163 atoms): 764 to 6,133 s each on 16 vCPUs (AMD EPYC, Intel Xeon).", "HSE06 single point in VASP, 4 runs (163 atoms): 1,410 to 1,821 s each on 16 vCPUs (AMD EPYC, Intel Xeon)."]}